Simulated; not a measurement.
{"formula": "TaPd4In", "space_group": "C2/m", "property": "electric field gradients and quadrupole couplings", "method": {"name": "r²SCAN", "program": "our DFT code", "known_error": "In our tests on 74 crystals, 83 quadrupole couplings of various elements lay typically 10% from the measured ones, and within 25% four times in five, though small ones can be far off."}, "notes": ["The gradients are for atoms at rest. Vzz is the tensor's principal value of largest size. A coupling is the size of eQVzz/h, for the isotope's tabulated quadrupole moment Q (Stone, IAEA, INDC(NDS)-0833, 2021). A site's number counts its element's sites in the structure's order.", "Spin–orbit coupling is left out, which can move the gradients at and beside Ta and In. In our tests it moved some heavy elements' by next to nothing, and Bi's in Bi₂Se₃ by over half."], "caution": "Some of these results are doubtful; see the notes after them.", "values": {"sites": {"Ta": {"Vzz_1e21_V_per_m2": -4.99, "asymmetry": 0.77, "isotope": "181Ta", "quadrupole_coupling_size_MHz": 382, "highest_NQR_line_MHz": 76.7}, "Pd1": {"Vzz_1e21_V_per_m2": 4.84, "asymmetry": 0.17, "isotope": "105Pd", "quadrupole_coupling_size_MHz": 77.2, "highest_NQR_line_MHz": 23.0}, "Pd2": {"Vzz_1e21_V_per_m2": 5.42, "asymmetry": 0.6, "isotope": "105Pd", "quadrupole_coupling_size_MHz": 86.5, "highest_NQR_line_MHz": 24.4}, "In": {"Vzz_1e21_V_per_m2": 5.86, "asymmetry": 0.27, "Vzz_axis": "along b (towards a neighbouring In)", "isotope": "115In", "quadrupole_coupling_size_MHz": 109, "highest_NQR_line_MHz": 18.1}}}, "structure": {"cell": {"a": 9.372, "b": 3.007, "c": 7.445, "beta": 113.37}, "sites": [["Ta", "2a", 0, 0, 0], ["Pd", "4i", 0.3341, 0, 0.1603], ["Pd", "4i", 0.3386, 0, 0.6766], ["In", "2c", 0, 0, 0.5]], "relaxed_in": "r²SCAN", "starting_structure": "a calculated one from the Alexandria database"}, "ground_state": {"method": "r²SCAN", "program": "our DFT code", "energy_above_hull_meV_per_atom": 67, "magnetic_order": "none"}, "notes_on_the_results": {"notes": ["By Löwdin's projections, In's p orbital along the axis of Vzz holds 0.69 electrons, and the two across it 0.82 each on average. These counts move charge from anions to cations, so they compare only between sites with like neighbours, and to about 0.03 electron. In our tests an imbalance of under 0.2 electron followed the gradient poorly.", "The gradient at Pd1 and Pd2 is what is left of large parts that cancel. In our repeats of gradients over 0.3 × 10²¹ V/m² that passed our other checks, our DFT code's and VASP's sizes differed by over a quarter at 3 of 36 sites of Pd and 12 of 55 of Pt.", "At Ta, Pd1 and Pd2, a coarser mesh of k-points may change the gradient by up to a quarter, or by 0.04 × 10²¹ V/m² where it is small."]}, "run_times": {"this_property": ["Our DFT code, r²SCAN single point with electric field gradients, 2 runs (6 atoms): 18 s (2,100 k-points) and 32 s (4,500 k-points) on 16 vCPUs (AMD EPYC).", "Our DFT code, r²SCAN single point (6 atoms, 972 k-points): 40 s on 4 vCPUs (AMD EPYC).", "Together these used 16 vCPU-minutes."]}}